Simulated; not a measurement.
{"formula": "Ag3Ga2Sn", "space_group": "Cmcm", "property": "Bader charges", "method": {"name": "r²SCAN, with Bader's analysis of the density", "program": "our DFT code", "known_error": "In our tests on over 100 crystals, our DFT code's and VASP's mean charges of an element differed by 0.01 e in the median, and by about 0.3 e at most, in perchlorates, where our DFT code's match a calculation with all the electrons."}, "notes": ["A Bader charge is not an oxidation state: in a salt it's usually smaller, and in an alloy it also counts how the atoms share the space.", "Our own script averages the atoms' charges, and gives any maximum of the density on a bond between two like atoms of a non-metal or metalloid to those atoms.", "Electrons between the atoms, as in an electride, count as an atom's unless the density has a maximum there.", "The values leave out spin–orbit coupling.", "The remaining notes are on the crystal's structure and ground state.", "r²SCAN puts grey tin, the reference for Sn, about 0.1 eV per atom too far below white tin, the metal (against the real difference in Mehl et al., arXiv:2010.07168). So a metal's formation energy can be about 0.1 eV too high for each Sn atom, as our fit to measured intermetallics also finds, with a wide scatter. That changes its energy above the hull only where elemental Sn is a competing phase."], "values": {"mean_charges_e": {"Ag": -0.24, "Ga": 0.21, "Sn": 0.3}, "mean_basin_volumes_Å3": {"Ag": 19.4, "Ga": 17.5, "Sn": 23.2}}, "structure": {"cell": {"a": 9.991, "b": 8.382, "c": 5.565}, "sites": [["Ag", "4a", 0, 0, 0], ["Ag", "8e", 0.3041, 0, 0], ["Ga", "8g", 0.1568, 0.2253, 0.25], ["Sn", "4c", 0, 0.7, 0.25]], "relaxed_in": "r²SCAN", "starting_structure": "a calculated one from the Alexandria database"}, "ground_state": {"method": "r²SCAN", "program": "our DFT code", "energy_above_hull_meV_per_atom": 99, "magnetic_order": "none"}, "run_times": {"this_property": ["Our DFT code, r²SCAN single point with Bader charges (12 atoms, 360 k-points): 62 s on 4 vCPUs (Intel Xeon)."]}}